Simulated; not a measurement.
{"formula": "Pb2(BO3)F", "space_group": "P6_3/m", "property": "lattice thermal conductivity", "of": {"temperature_K": 300}, "method": {"name": "the phonons' Boltzmann equation with three-phonon, four-phonon and isotope scattering, and wave-like tunnelling between branches, on forces from r²SCAN", "program": "The DFT code, and phono3py 4.13, with our own scripts for the force constants, the four-phonon rates and the isotopes' scattering", "known_error": "In our test of r²SCAN near 300 K on 7 crystals with such strongly damped phonons, it was typically a factor of 1.4 from the measured value, and mostly too low. Our first tests had four-phonon rates from the quartic constants alone. With this record's method, on r²SCAN's or r²SCAN+rVV10's forces from the DFT code, 68 crystals' conductivities near 300 K lay a median of 12% above their measured values, and missed them by a factor of 1.3 on average. Most of those have no molecular ion."}, "notes": ["The conductivity is a mean over directions, for the perfect lattice as it is at 0 K, whether or not that survives to this temperature.", "The force constants were fitted to the forces in 34 randomly displaced supercells, with Born charges found by perturbation theory with r²SCAN.", "The strongest bonds set the cubic forces' share, which says little of a loosely held atom.", "The carriers' medians are weighted by the heat that each mode carries, and that of the free path needn't be the product of the other two. These medians follow whichever modes still carry the heat, so more scattering can raise them.", "Branches are counted from the lowest at each wavevector.", "The phonons' mesh has 147 wavevectors, and a listed mode's share of the heat is that of all its equivalent wavevectors together. The modes nearest Γ also stand for the longer waves that the mesh misses, so their shares, and those of the lowest frequencies, depend on the mesh. The four-phonon rates are sampled at random, so the lifetime and share of a mode that is scattered mostly that way can be far off.", "Tunnelling between branches is in the conductivity, and is left out of the shares of the heat and of the medians.", "Wavevectors q are in the reciprocal axes of the conventional cell.", "The vibrations are calculated without spin–orbit coupling, which can shift them with such heavy atoms.", "The remaining notes are on the crystal's structure and ground state.", "The gap in r²SCAN is typically 20 to 30% too narrow, by our tests.", "With spin–orbit coupling a gap in r²SCAN is usually too narrow, so it needn't be nearer the real one than the gap without."], "caution": "Some of these results are doubtful; see the notes after them.", "structure": {"cell": {"a": 7.292, "c": 14.668}, "sites": [["Pb", "12i", 0.0118, 0.3252, 0.1065], ["B", "6h", 0.0071, 0.6414, 0.25], ["O", "6h", 0.0014, 0.4489, 0.25], ["O", "12i", 0.0072, 0.7318, 0.1674], ["F", "2b", 0, 0, 0], ["F", "4f", "1/3", "2/3", 0.0705]], "relaxed_in": "r²SCAN", "starting_structure": "a measured one from the Crystallography Open Database"}, "values": {"conductivity_W_per_m_K": 0.85, "conductivity_by_axis_W_per_m_K": {"a": 1.0, "b": 1.0, "c": 0.57}, "isotopically_pure_conductivity_W_per_m_K": 0.86, "conductivity_in_100_nm_grains_W_per_m_K": 0.75, "conductivity_by_axis_within_one_100_nm_grain_W_per_m_K": {"a": 0.85, "b": 0.85, "c": 0.53}, "frequency_below_which_heat_is_carried_in_100_nm_grains_cm-1": {"50%": 27, "90%": 197}, "percent_of_heat_by_the_lowest_three_branches_in_100_nm_grains": 55, "lattice_thermal_diffusivity_mm2_per_s": 0.44, "isochoric_heat_capacity_MJ_per_m3_K": 1.95, "heat_carriers": {"median_free_path_nm": 13, "median_speed_km_per_s": 1.4, "median_lifetime_ps": 7.7, "percent_of_heat_capacity_that_carries_half_the_heat": 0.68}, "frequency_below_which_heat_is_carried_cm-1": {"50%": 24, "90%": 140}, "percent_of_heat_by_frequency_cm-1": {"0 to 50": 78, "50 to 100": 9, "100 to 150": 3, "150 to 200": 2, "200 to 250": 2, "250 to 300": 1, "over 300": 5}, "percent_of_heat_by_branch": {"1": 18, "2": 29, "3": 15, "4": 5, "5": 7, "6": 1, "7 to 126": 24}, "modes_that_carry_the_most_heat": [{"branch": 2, "at": "q = (1/7, 0, 0)", "equivalent_wavevectors": 6, "frequency_cm-1": 13, "speed_km_per_s": 1.7, "lifetime_ps": 54, "percent_of_heat": 12.4}, {"branch": 3, "at": "q = (1/7, 0, 0)", "equivalent_wavevectors": 6, "frequency_cm-1": 23, "speed_km_per_s": 2.7, "lifetime_ps": 17, "percent_of_heat": 9.3}, {"branch": 2, "at": "q = (1/7, 0, 1/3)", "equivalent_wavevectors": 12, "frequency_cm-1": 17, "speed_km_per_s": 1.5, "lifetime_ps": 15, "percent_of_heat": 5.1}, {"branch": 1, "at": "q = (1/7, 0, 1/3)", "equivalent_wavevectors": 12, "frequency_cm-1": 16, "speed_km_per_s": 1.4, "lifetime_ps": 16, "percent_of_heat": 4.3}, {"branch": 5, "at": "q = (1/7, 0, 1/3)", "equivalent_wavevectors": 12, "frequency_cm-1": 27, "speed_km_per_s": 2.1, "lifetime_ps": 6.2, "percent_of_heat": 4.0}, {"branch": 1, "at": "q = (1/7, 0, 0)", "equivalent_wavevectors": 6, "frequency_cm-1": 11, "speed_km_per_s": 1.6, "lifetime_ps": 18, "percent_of_heat": 3.5}, {"branch": 2, "at": "q = (1/7, 1/7, 1/3)", "equivalent_wavevectors": 12, "frequency_cm-1": 24, "speed_km_per_s": 1.3, "lifetime_ps": 12, "percent_of_heat": 2.3}, {"branch": 2, "at": "q = (1/7, 1/7, 0)", "equivalent_wavevectors": 6, "frequency_cm-1": 22, "speed_km_per_s": 1.5, "lifetime_ps": 18, "percent_of_heat": 2.2}], "heat_capacity_weighted_anharmonic_linewidth_percent_of_frequency": 6.1, "cubic_forces_at_classical_thermal_displacements_percent_of_harmonic": 16, "four_phonon_percent_of_heat_carrying_phonons_scattering": 17, "tunnelling_percent_of_conductivity": 33}, "ground_state": {"method": "r²SCAN", "program": "dft", "energy_above_hull_meV_per_atom": 0, "magnetic_order": "none"}, "notes_on_the_results": {"notes": ["The isotopes' scattering is by Tamura's formula, with each atom's density of modes from our own sum over 7,936 wavevectors, in place of phono3py's widths.", "The four-phonon rates are our own sum of the golden rule. Beside the quartic constants, their amplitude has the cubic ones in second order, which cancel much of the quartic term where stiff bonds swing.", "Resonances, which the three-phonon rates already count, are subtracted from the four-phonon ones, and a rate that then falls below zero is set to zero.", "The conductivity along c may not be converged, since the mesh of phonons has no more wavevectors along c than the coarser one that checks it.", "The conductivity would be 16% higher without four-phonon scattering, and unchanged in the relaxation-time approximation.", "Our own correction for the longest sound waves, which phono3py's mesh samples poorly, gives 11% of the conductivity.", "The grains' walls are taken to scatter every phonon. The conductivity in grains includes 0.29 W/(m K) of tunnelling, which was calculated again with the walls' scattering added to the modes' widths. The values by axis within one grain include tunnelling.", "Tunnelling isn't calculated again for the mean values without four-phonon scattering and with one isotope of each element, but is held at 0.29 W/(m K).", "By the fitted force constants, the lowest optical mode at Γ is 24 cm⁻¹, moving the atoms mostly perpendicular to c, with 86% of its kinetic energy on Pb; and the lowest mode of the waves that double the cell, at A, is 15 cm⁻¹, moving the atoms mostly perpendicular to c, with 85% of its kinetic energy on Pb. Under 40 cm⁻¹ the fit can be off by tens of cm⁻¹, and can hide a weak instability. A mode can be low because its atoms are heavy, so these shares needn't show which atom is held most loosely.", "At 300 K its phonons are strongly damped. Heat then also shifts their frequencies, which is left out, and can change the value by a third or more.", "A separate calculation of its harmonic spectrum, by frozen waves, found no imaginary mode at its own wavevectors.", "The remaining notes are on the crystal's structure and ground state.", "The ground state's band edges weren't searched for again with spin–orbit coupling, so its gap with that may be too wide."]}, "run_times": {"this_property": ["Drawing of randomly displaced supercells: 4 s on 4 vCPUs (AMD EPYC).", "r²SCAN single point, 38 runs: from 14 s (168 atoms, 2 k-points) to 50 s (210 atoms, 2 k-points) on 16 vCPUs (AMD EPYC), summing to 17 min.", "r²SCAN DFPT permittivity and Born charges with their ground state (42 atoms, 32 k-points, further k-points of its own for the field's response): 47 s on 16 vCPUs (AMD EPYC).", "phono3py and our own script, phonon Boltzmann transport with three-phonon scattering and randomly sampled four-phonon processes, after a fit of force constants to given forces (42 atoms, 147 three-phonon q-points): 21 min on 16 vCPUs (AMD EPYC).", "Together these used 10 vCPU-hours."]}}